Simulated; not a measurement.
{"material": "AlN with Ca on 8.33% of the cation sites and Si on 8.33% of the cation sites, as a (0001) film at -3% biaxial strain", "series": ["AlN with 4 X on cation sites and 4 Si on cation sites, in a cell of 48 formula units, as a film at -3% strain: the element X changes", "AlN with 4 Ca on cation sites and 4 X on cation sites, in a cell of 48 formula units, as a film at -3% strain: the element X changes", "AlN with 4 Ca on cation sites and 4 Si on cation sites, in a cell of 48 formula units, as a film: the strain changes", "AlN with n Ca on cation sites and n Si on cation sites, in a cell of 48 formula units, as a film at -3% strain: the number n changes"], "method": "Plane-wave PAW DFT in our DFT code, with static nuclei, in a neutral periodic cell of 48 formula units, Al40Ca4Si4N48. Structures were searched with the learned potential PET-MAD, which also proposed the steps, and relaxed on r²SCAN+rVV10's forces at the k-point (¼, ¼, ¼). Values in r²SCAN, PBEsol and LDA are each relaxed again in that functional, on its own lattice, and HSE06's are single points on the r²SCAN+rVV10 structures. Energies, gaps and charges are taken on four k-points that include Γ, after a search for lower electronic states, which also tries spin in the main method, and in the others if the gap is narrow. A gap is between the last filled and the first empty level there, a defect's included. The smooth cutoff is centred at 570 eV, or 510 eV in HSE06. The film is a bulk cell with no surfaces, whose plane is held at this strain from the same composition's stress-free wurtzite phase (positive is tensile). Its height is free. The cations are in one fixed quasi-random arrangement. Coordinations are Hoppe's effective ones, with their weighted bond lengths. The layered structure is the wurtzite's own cell, relaxed with each column's mean buckling held at zero, so it needn't be a minimum. Two cells' levels are lined up by the mean electrostatic potential at their N atoms. There is no vibrational, surface or interface energy.", "known_errors": ["The checks against measurements give mean differences, for r²SCAN+rVV10 unless another method is named. Our marks were set beforehand. A value's is in brackets, and changes between compositions or stresses have to be within 50% of their size, with 80% going the right way.", "The lattice constant a, against AlScN and GaScN films: 0.8% off on 13 values (mark 1%); the changes are 31% off; 9 of 9 go the right way. This met our marks.", "The ratio c/a, against AlScN, AlBN, GaScN and ZnMgO films: 0.9% off on 20 values (mark 1.5%); the changes are 33% off; 12 of 12 go the right way. This met our marks.", "The HSE06 gap, against AlScN, AlBN, AlYN and ZnMgO films: 12% off on 13 values (mark 10%); the changes are 39% off; 7 of 8 go the right way. This missed our marks.", "The dopant's share past which rock salt is lower than wurtzite, against where it first appears in films: 33% off on 4 values (mark 25%). This missed our marks. It's 49% against 35 to 40% in AlScN, 37% against 58% in ZnMgO, and 19% against 30% in AlCrN.", "Other dopants weren't checked, nor the effects of vacancies or strain.", "VASP's r²SCAN+rVV10 differs by 1% on 7 energies (of 339 meV per formula unit on average).", "In undoped crystals, on 33 energies (of 350 meV per formula unit on average), the differences from the RPA are 3% for r²SCAN+rVV10, 5% for r²SCAN, 9% for PBEsol, 6% for LDA and 4% for HSE06.", "A doped cell's stress-free phases are searched twice, the second time harder. So a lower form may remain.", "Another quasi-random arrangement of the dopants changed 36 energies between phases by 5% on average, and 27 meV per formula unit at most."], "energy_over_the_wurtzite_phase_meV_per_formula_unit": {"layered hexagonal (held flat)": {"r²SCAN+rVV10": 642.9, "r²SCAN": 631.9, "PBEsol": 606.7, "LDA": 626.4, "HSE06": 633.6, "methods_agree_on_the_sign": "yes"}}, "lowest_of_these": {"r²SCAN+rVV10": "wurtzite", "r²SCAN": "wurtzite", "PBEsol": "wurtzite", "LDA": "wurtzite", "HSE06": "wurtzite"}, "changes": {"from": "AlN with Ca on 8.33% of the cation sites and Si on 8.33% of the cation sites, as a (0001) film at 0% biaxial strain", "the layered hexagonal (held flat) phase's energy over the wurtzite phase's, in meV per formula unit": {"r²SCAN+rVV10": 175.4, "r²SCAN": 159.5, "PBEsol": 187.1, "LDA": 200.1, "HSE06": 169.5, "methods_agree_on_the_sign": "yes"}, "the wurtzite phase's gap, in eV": {"r²SCAN+rVV10": 0.19, "r²SCAN": 0.2, "PBEsol": 0.17, "LDA": 0.16, "HSE06": 0.2, "methods_agree_on_the_sign": "yes"}, "the wurtzite phase's last filled and first empty levels, in eV": {"HSE06": [0.01, 0.21]}}, "phases": {"wurtzite": {"search": "PET-MAD relaxed 17 starts, of which 17 kept this phase, and r²SCAN+rVV10 refined 1.", "r²SCAN+rVV10": {"a_A": 3.047, "c_A": 5.13, "c_over_a": 1.684, "mean_u": 0.373, "least_and_most_buckling_of_a_column_A": [0.45, 0.78], "volume_per_cation_site_A3": 20.62, "by_element": {"Al": {"coordination": 3.9, "bond_A": 1.865, "bader_charge_e": 2.5}, "Ca": {"coordination": 4.0, "bond_A": 2.193, "bader_charge_e": 1.4}, "Si": {"coordination": 3.9, "bond_A": 1.766, "bader_charge_e": 3.15}, "N": {"coordination": 3.7, "bond_A": 1.857, "bader_charge_e": -2.46}}, "mean_stress_in_the_plane_GPa": -13.9}, "r²SCAN": {"a_A": 3.05, "c_A": 5.136}, "PBEsol": {"a_A": 3.054, "c_A": 5.141}, "LDA": {"a_A": 3.03, "c_A": 5.101}, "gap_eV": {"r²SCAN+rVV10": 3.79, "r²SCAN": 3.8, "PBEsol": 3.13, "LDA": 3.35, "HSE06": 4.59}}, "layered hexagonal (held flat)": {"r²SCAN+rVV10": {"a_A": 3.047, "c_A": 5.487, "c_over_a": 1.801, "mean_u": 0.5, "least_and_most_buckling_of_a_column_A": [0.0, 0.0], "volume_per_cation_site_A3": 22.05, "by_element": {"Al": {"coordination": 3.6, "bond_A": 1.842, "bader_charge_e": 2.49}, "Ca": {"coordination": 4.3, "bond_A": 2.257, "bader_charge_e": 1.43}, "Si": {"coordination": 3.4, "bond_A": 1.714, "bader_charge_e": 3.12}, "N": {"coordination": 3.4, "bond_A": 1.834, "bader_charge_e": -2.45}}, "mean_stress_in_the_plane_GPa": -14.3}, "r²SCAN": {"a_A": 3.05, "c_A": 5.524}, "PBEsol": {"a_A": 3.054, "c_A": 5.483}, "LDA": {"a_A": 3.03, "c_A": 5.422}, "gap_eV": {"r²SCAN+rVV10": 2.51, "r²SCAN": 2.51, "PBEsol": 1.97, "LDA": 2.13, "HSE06": 3.24}, "last_filled_and_first_empty_levels'_shifts_from_the_wurtzite_phase_eV": {"HSE06": [0.14, -1.22]}}}, "r²SCAN+rVV10_structure_of_the_wurtzite_phase": {"cell_A": [[9.14, 0.0, 0.0], [0.0, 10.553, 0.0], [0.0, 0.0, 10.26]], "fractional_positions": {"Al": "0.9999 0.9986 0.9983; 0.1657 0.2492 0.9956; 0.9998 0.1666 0.2472; 0.1619 0.4116 0.2531; 0.9999 0.9993 0.4987; 0.1666 0.2532 0.4985; 0.9970 0.1673 0.7473; 0.1667 0.4130 0.7409; 0.0043 0.4994 0.9949; 0.1660 0.7500 0.0076; 0.9972 0.6645 0.2546; 0.1658 0.9184 0.2480; 0.9985 0.5015 0.5028; 0.1574 0.7515 0.4972; 0.9999 0.6681 0.7481; 0.1578 0.9159 0.7575; 0.3337 0.9952 0.9900; 0.5003 0.2551 0.0073; 0.3318 0.1666 0.2433; 0.4994 0.4159 0.2425; 0.4946 0.2527 0.4930; 0.3331 0.1607 0.7552; 0.3269 0.4999 0.0161; 0.5002 0.7427 0.0053; 0.5025 0.9190 0.2536; 0.5064 0.7493 0.4952; 0.5042 0.9122 0.7538; 0.8310 0.2590 0.9911; 0.6660 0.1666 0.2575; 0.6666 0.9985 0.5008; 0.8342 0.2486 0.4980; 0.6646 0.1682 0.7383; 0.8361 0.4193 0.7464; 0.6722 0.5036 0.0047; 0.8358 0.7484 0.9928; 0.8329 0.9184 0.2584; 0.6679 0.5004 0.4958; 0.8347 0.7511 0.5027; 0.6735 0.6686 0.7436; 0.8390 0.9153 0.7451", "Ca": "0.3322 0.0067 0.5130; 0.5028 0.4080 0.7643; 0.3343 0.6690 0.7583; 0.6698 0.0097 0.9939", "Si": "0.3312 0.6631 0.2520; 0.3296 0.4966 0.4917; 0.8369 0.4167 0.2508; 0.6715 0.6664 0.2551", "N": "0.9958 0.0000 0.1844; 0.1630 0.2516 0.1801; 0.0003 0.1686 0.4327; 0.1660 0.4233 0.4347; 0.0007 0.0051 0.6834; 0.1659 0.2453 0.6859; 0.9956 0.1678 0.9359; 0.1711 0.4166 0.9328; 0.9918 0.4954 0.1888; 0.1725 0.7425 0.1974; 0.9944 0.6620 0.4350; 0.1470 0.9073 0.4233; 0.0022 0.4998 0.6863; 0.1454 0.7618 0.6751; 0.0047 0.6639 0.9396; 0.1629 0.9131 0.9456; 0.3350 0.9967 0.1833; 0.5037 0.2482 0.1905; 0.3280 0.1934 0.4178; 0.4942 0.4265 0.4319; 0.3300 0.9925 0.7272; 0.4920 0.2236 0.6676; 0.3363 0.1702 0.9424; 0.4988 0.4259 0.9868; 0.3252 0.5054 0.2031; 0.5032 0.7342 0.2000; 0.3320 0.6585 0.4282; 0.5160 0.9060 0.4290; 0.3176 0.4884 0.6530; 0.5241 0.7572 0.6705; 0.3300 0.6628 0.9750; 0.4864 0.8967 0.9348; 0.6699 0.0018 0.2085; 0.8306 0.2626 0.1873; 0.6669 0.1701 0.4391; 0.8352 0.4152 0.4230; 0.6709 0.9993 0.6901; 0.8349 0.2545 0.6807; 0.6615 0.2040 0.9163; 0.8364 0.4248 0.9347; 0.6813 0.5063 0.1989; 0.8241 0.7460 0.1898; 0.6722 0.6638 0.4238; 0.8341 0.9158 0.4419; 0.6871 0.5088 0.6722; 0.8372 0.7497 0.6847; 0.6674 0.6647 0.9358; 0.8563 0.9041 0.9242"}}, "run_times": ["one phase's search with PET-MAD, and its r²SCAN+rVV10 relaxations in our DFT code, 2 runs (96 atoms): 128 to 129 s each on 8 vCPUs (AMD EPYC).", "one phase's r²SCAN+rVV10 relaxations in our DFT code as a clamped film, with starts and steps from PET-MAD (96 atoms): 159 s on 8 vCPUs (Intel Xeon).", "one route's r²SCAN+rVV10 relaxations and elastic bands in our DFT code, with starts and steps from PET-MAD (96 atoms): 3,081 s on 8 vCPUs (Intel Xeon).", "r²SCAN+rVV10 single points in our DFT code, with a search for lower electronic states and Bader charges (96 atoms): 274 s on 8 vCPUs (AMD EPYC).", "the phases, bands and saddle relaxed again in r²SCAN, in our DFT code, with steps from PET-MAD (96 atoms): 5,189 s on 8 vCPUs (AMD EPYC).", "r²SCAN single points in our DFT code, with a search for lower electronic states (96 atoms): 55 s on 8 vCPUs (AMD EPYC 9755).", "the phases, bands and saddle relaxed again in PBEsol, in our DFT code, with steps from PET-MAD (96 atoms): 2,107 s on 8 vCPUs (AMD EPYC).", "PBEsol single points in our DFT code, with a search for lower electronic states (96 atoms): 143 s on 8 vCPUs (Intel Xeon).", "the phases, bands and saddle relaxed again in LDA, in our DFT code, with steps from PET-MAD (96 atoms): 2,849 s on 8 vCPUs (AMD EPYC).", "LDA single points in our DFT code, with a search for lower electronic states (96 atoms): 70 s on 8 vCPUs (AMD EPYC).", "HSE06 single points in our DFT code, with a search for lower electronic states (96 atoms): 23 s on one H100."]}